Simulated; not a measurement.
{"formula": "CaAg2CoF6", "space_group": "P2_1/c", "property": "orbital make-up of the electronic states", "method": {"name": "r²SCAN+U (U = 2.3 eV on Co), with Löwdin's projections of the states", "program": "our DFT code", "known_error": "In our tests on eleven compounds of Cr to Ni, VASP's U, which acts on other orbitals than our DFT code's, gave the d states 1 to 9 points more of the valence edge, in one made the lowest empty state another band's, and moved the d states' centre up by up to 0.4 eV and the anion's p down by up to 0.6 in the five where those were compared, while another choice of orbitals often changes a share by 10 to 60% of itself."}, "notes": ["Our DFT code projects the states on free atoms' orbitals, made orthogonal by Löwdin's method, and our own script averages over energy, so counts and shares are approximate.", "A shell's centre is the mean energy of the middle 80% of its filled states, over all its element's atoms, and its marks are the means around their 10% and 90% points. Its count includes its share of the bonds, so a formally empty shell has one too.", "What a shell has below the lowest energy that is counted, as in the 2s bands of N, O and F, is left out, so its count can be short.", "Energies are from the valence-band top, and states are counted down to −12 eV. A shell may have gaps between its marks, so its centre is a mean and needn't be a level. Weight in a distant band can pull a mark far out, and the centre too.", "The U lowers the filled states of the shell that it acts on and raises the empty ones, so these figures depend on its size.", "The shares of the highest filled and the lowest empty state are means over any states that are degenerate with them. Those within 0.3 eV can differ, since a flatter band nearby can outweigh that state.", "The empty d shell of Ca is projected on for the shares, and not for the counts.", "The d shell of Ca is wide enough to take in part of the neighbours' states, so its weight in the filled states can be too high.", "The remaining notes are on the crystal's structure and ground state.", "In our tests on five chlorides and bromides, the gap in r²SCAN with a U was up to 1.5 eV too narrow. We have tested no fluoride, whose gap may be several eV too narrow.", "r²SCAN+U can choose the wrong magnetic order, or give one to a crystal that really has none."], "caution": "Some of these results are doubtful; see the notes after them.", "structure": {"cell": {"a": 5.751, "b": 5.867, "c": 9.953, "beta": 124.86}, "sites": [["Ag", "4e", 0.2677, 0.0496, 0.751], ["Ca", "2a", 0, 0, 0], ["Co", "2d", 0.5, 0, 0.5], ["F", "4e", 0.1528, 0.0417, 0.263], ["F", "4e", 0.2765, 0.6956, 0.0585], ["F", "4e", 0.3673, 0.2187, 0.0594]], "relaxed_in": "r²SCAN+U (U = 2.3 eV on Co)", "starting_structure": "a calculated one from the Alexandria database"}, "values": {"filled_shells": {"Ag 4d": {"electrons_per_atom": 10.0, "centre_eV": -0.97, "lower_mark_eV": -2.7, "upper_mark_eV": -0.5}, "Co 3d": {"electrons_per_atom": 7.1, "centre_eV": -2.12, "lower_mark_eV": -5.3, "upper_mark_eV": -0.1}, "F 2p": {"electrons_per_atom": 5.7, "centre_eV": -3.94, "lower_mark_eV": -5.1, "upper_mark_eV": -2.0}}, "shares_within_0.3_eV_of_the_valence_band_top_percent": {"Co 3d": 80, "F 2p": 12, "Ag 4d": 7, "the rest": 1}, "shares_within_0.3_eV_of_the_conduction_band_bottom_percent": {"F 2p": 3, "the rest": 96}, "shares_of_the_highest_filled_state_percent": {"Co 3d": 73, "F 2p": 15, "Ag 4d": 11}, "shares_of_the_lowest_empty_state_percent": {"F 2p": 1, "the rest": 98}, "other_spins_edge_below_the_valence_band_top_eV": 0.36, "other_spins_edge_above_the_conduction_band_bottom_eV": 0.06, "top_and_bottom_have_opposite_spins": true}, "ground_state": {"method": "r²SCAN+U", "program": "our DFT code", "energy_above_hull_meV_per_atom": 36, "magnetic_order": "ferromagnetic", "kind_of_order_is_decided_in_this_method": false}, "notes_on_the_results": {"notes": ["The rest of the states lies in shells that aren't named, such as most elements' outer s, or in no orbital, as between the atoms. At the conduction-band bottom it is so large that the named shells are a poor description. Most metals' empty p shells aren't projected on, so their neighbours' counts and shares take in part of that weight.", "The remaining notes are on the crystal's structure and ground state.", "The magnetic order is undecided, since the lowest states are too close to rank with confidence.", "The electrons with a U may settle in several states, and this is the lowest that a search found in this cell."]}, "run_times": {"this_property": ["Our DFT code, r²SCAN+U single point with density of states, 2 runs (20 atoms, 75 k-points, 700-point k-mesh for the density of states, spin-polarised): 85 to 96 s each on 16 vCPUs (AMD EPYC).", "Of these, the runs added for the analysis of the shells (methods run: r²SCAN+U) used 23 vCPU-minutes.", "Of these, the runs added for the analysis of the band edges (methods run: r²SCAN+U) used 26 vCPU-minutes.", "A calculation may also rest on runs that weren't added for it."]}}